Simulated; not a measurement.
{"formula": "OsTe2", "space_group": "Pa-3", "property": "relaxed structure and ground state", "method": {"name": "MS2", "program": "VASP 6.6.1", "in_general": "The crystal is relaxed with density functional theory in VASP, a plane-wave PAW code, using MS2, a meta-GGA functional, with spin. DFT starts from a learned potential's guess (PET-MAD or PET-OMat) where that lies near the starting structure, and from the starting structure too where the guess goes far. A few collinear magnetic orders are tried wherever a moment survives, and the relaxation keeps the starting symmetry unless such an order lowers it. All this is at 0 K, for perfectly ordered crystals, without zero-point energy, spin–orbit coupling, a Hubbard U or long-range dispersion forces. VASP gives the energies, forces and stresses, and our own optimiser moves the atoms and the cell, with the stress corrected for the finite cutoff. In our tests, runs on one structure settled in states up to 0.17 eV per atom apart, and volumes were up to 8% too small."}, "values": {"volume_Å3_per_atom": 21.58, "density_g_per_cm3": 11.42, "formation_energy_eV_per_atom": -0.142, "band_gap_eV": 0.0, "magnetic_order": "none"}, "structure": {"cell": {"a": 6.374}, "sites": [["Os", "4a", 0, 0, 0], ["Te", "8c", 0.372, 0.372, 0.372]], "relaxed_in": "MS2", "starting_structure": "a measured one from the Crystallography Open Database", "before_relaxation": {"space_group": "Pa-3", "cell": {"a": 6.397}, "sites": [["Os", "4a", 0, 0, 0], ["Te", "8c", 0.3729, 0.3729, 0.3729]]}}, "measured": ["Measured at an unlisted temperature: a = 6.397 Å (Stingl et al., Zeitschrift für Kristallographie 202, 163, 1992; COD 8104490). The relaxed volume is 1.1% smaller. In the measured cell, the relaxed fractional coordinates put every atom within 0.01 Å of its measured place."], "notes_on_the_results": {"notes": ["Relaxed OsTe₂: space group Pa-3, 12 atoms in the primitive cell, 21.58 Å³ per atom, 11.42 g/cm³", "Neighbours: Os has 6 Te at 2.64 Å [OsTe₆ octahedron, angles 85 to 95°]. Te has 3 Os at 2.64 Å and 1 Te at 2.83 Å.", "Formation energy: −0.142 eV per atom, from hcp Os (space group P6_3/mmc) and trigonal Te (space group P3_121).", "Magnetism: no moments. No lower state came from starting with parallel spins.", "Band gap (MS2): none, as the valence and conduction bands overlap, by at least 0.19 eV. The density of states at the Fermi level, averaged over about 0.1 eV, is 0.05 per eV per atom."]}, "run_times": {"this_calculation": ["VASP, MS2 single point, 4 runs (12 atoms): from 84 s (5×5×5 k-mesh, light settings) to 3.1 min (5×5×5 k-mesh, spin-polarised, light settings) on 4 vCPUs (AMD EPYC), summing to 8.4 min.", "The learned potential PET-OMat, finite-difference Hessian to precondition DFT's relaxation (12 atoms): 7 s on 4 vCPUs (Intel Xeon).", "VASP, MS2 relaxation (12 atoms, 5×5×5 k-mesh, 4 steps): 2.4 min on 16 vCPUs (AMD EPYC).", "VASP, MS2 single point with band energies (12 atoms, 250 k-points, bands at 135 k-points): 6.7 min on 16 vCPUs (AMD EPYC).", "Together these used 3.0 vCPU-hours."]}}